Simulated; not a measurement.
{"formula": "AgBiSbS4", "space_group": "Imma", "property": "relaxed structure and formation energy", "method": {"name": "r²SCAN+rVV10", "program": "dft", "known_error": "On compounds with a large volume per atom in our tests, it missed measured formation enthalpies by 0.06 eV per atom and volumes by 1.7% on average. Its competing phases and elements may have used any of our builds. Put on one zero, their energies agreed within 0.13 meV per atom in nine of ten, but about one magnetic run in fifty ended in another state."}, "notes": ["A learned potential took the relaxation's first steps, and DFT finished it. No distortion of lower symmetry was looked for, except any that an order of spins or orbitals brings, so the crystal may be unstable against one.", "The values with spin–orbit coupling rest on a further run, with no atom moved. All the others leave it out. In our tests on four compounds of Pb, formation energies lay 0.12 eV per atom below measured enthalpies on average without the coupling, and 0.03 below with it.", "The hull is built from a list of measured and predicted phases of these elements, in the same method. Most of those were relaxed by a learned potential and then loosely by DFT, which in a few left the potential's cell as it was.", "In our tests the cohesive energies of 22 transition metals missed by 0.4 eV per atom on average, and a compound carries its elements' errors in proportion.", "Without spin–orbit coupling, which lowers free atoms of Tl, Pb, Bi and Po, the cohesive energy is too high.", "The states at the Fermi level are averaged over about 0.1 eV.", "A label such as S1 counts that element's sites, in the structure's order.", "Our list of phases has no other structure of this formula, so none was compared."], "structure": {"cell": {"a": 7.714, "b": 7.975, "c": 11.218}, "sites": [["Ag", "4e", 0, 0.25, 0.6299], ["Bi", "4a", 0, 0, 0], ["Sb", "4c", 0.25, 0.25, 0.25], ["S", "8h", 0, 0.0162, 0.2523], ["S", "8i", 0.2471, 0.25, 0.4839]], "relaxed_in": "r²SCAN+rVV10", "before_relaxation": {"source": "a calculated one from the Alexandria database", "space_group": "Imma", "cell": {"a": 7.849, "b": 8.063, "c": 11.323}, "sites": [["Ag", "4e", 0, 0.25, 0.6282], ["Bi", "4a", 0, 0, 0], ["Sb", "4c", 0.25, 0.25, 0.25], ["S", "8h", 0, 0.0179, 0.2524], ["S", "8i", 0.2494, 0.25, 0.4839]]}}, "values": {"formation_energy_eV_per_atom": -0.242, "energy_above_hull_meV_per_atom": 70, "cohesive_energy_eV_per_atom": 3.22, "band_gap_eV": 0.0, "states_at_fermi_level_per_eV_per_atom": 0.41, "unenhanced_sommerfeld_coefficient_mJ_per_K2_per_mol_of_atoms": 0.96, "density_g_per_cm3": 5.46, "volume_Å3_per_atom": 24.65, "magnetic_order": "none", "formation_energy_with_spin_orbit_eV_per_atom": -0.19, "band_gap_with_spin_orbit_eV": 0.0, "states_at_fermi_level_with_spin_orbit_per_eV_per_atom": 0.41, "dimensions_of_bonding": 3, "is_polar": false, "nearest_neighbours_Å": {"Ag–S": 2.5, "Sb–S": 2.62, "Bi–S": 2.8}, "neighbours": {"Ag": "4 S (2 at 2.50 and 2 at 2.51 Å) [AgS₄ tetrahedron, angles 99 to 116°]", "Bi": "6 S (4 at 2.80 and 2 at 2.83 Å) [BiS₆ octahedron, angles 84 to 96°]", "Sb": "6 S (2 at 2.62 and 4 at 2.68 Å) [SbS₆ octahedron]", "S1": "1 Ag at 2.50 Å, 2 Sb at 2.68 Å and 1 Bi at 2.83 Å", "S2": "1 Ag at 2.51 Å, 1 Sb at 2.62 Å and 2 Bi at 2.80 Å"}, "shortest_distances_of_other_pairs_Å": {"Sb–Sb": 3.86, "Bi–Sb": 3.94, "Bi–Bi": 3.99}, "lowest_mixture_of_other_formulas": [{"formula": "AgSbS2", "space_group": "C2/c", "share_of_atoms": 0.381, "formation_energy_eV_per_atom": -0.26, "structure_is_from": "the Materials Project"}, {"formula": "Bi2S3", "space_group": "Pnma", "share_of_atoms": 0.357, "formation_energy_eV_per_atom": -0.454, "structure_is_from": "the Materials Project"}, {"formula": "AgS2", "space_group": "Pa-3", "share_of_atoms": 0.143, "formation_energy_eV_per_atom": -0.093, "structure_is_by_analogy": true}, {"formula": "Sb2S3", "space_group": "Pnma", "share_of_atoms": 0.119, "formation_energy_eV_per_atom": -0.319, "structure_is_from": "the Materials Project"}], "energy_above_that_mixture_meV_per_atom": 70}, "notes_on_the_results": {"notes": ["Through its 4 S, Ag shares corners with 6 Bi and 6 Sb. Through its 6 S, Bi shares edges with 2 Bi and 4 Sb, and corners with 6 Ag. Through its 6 S, Sb shares edges with 4 Bi and 2 Sb, and corners with 6 Ag.", "The formation energy is relative to fcc Ag, rhombohedral Bi, rhombohedral Sb and orthorhombic S₈.", "No lower state came from starting with parallel spins."]}, "run_times": {"relaxation_and_ground_state": ["The learned potential PET-MAD, first guess at the structure, which DFT may not use (14 atoms): 19 s on 4 vCPUs (AMD EPYC).", "r²SCAN+rVV10 single point, 2 runs (14 atoms): 16 s (5×5×5 k-mesh, light settings) and 17 s (3×3×3 k-mesh, spin-polarised) on 4 vCPUs (AMD EPYC).", "r²SCAN+rVV10 single point, 3 runs (14 atoms): from 10 s (5×5×5 k-mesh, spin-polarised, light settings) to 15 s (300 k-points) on 16 vCPUs (AMD EPYC), summing to 36 s.", "r²SCAN+rVV10 relaxation (14 atoms, 5×5×5 k-mesh, 6 steps): 18 s on 16 vCPUs (AMD EPYC).", "r²SCAN+rVV10 single point with band energies (14 atoms, 5×5×5 k-mesh, bands at 102 k-points): 17 s on 16 vCPUs (AMD EPYC).", "r²SCAN+rVV10 single point with density of states (14 atoms, 4×4×4 k-mesh, 8×8×8 k-mesh for the density of states): 10 s on 16 vCPUs (AMD EPYC).", "r²SCAN+rVV10+SOC single point with density of states (14 atoms, 4×4×4 k-mesh, 8×8×8 k-mesh for the density of states): 39 s on 16 vCPUs (AMD EPYC).", "Together these used 35 vCPU-minutes."]}}